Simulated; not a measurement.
{"formula": "VNiPt2", "space_group": "I4/mmm", "property": "magnetocrystalline anisotropy and orbital moments", "method": {"name": "r²SCAN with spin–orbit coupling, in the projected form, by second variation, summed by tetrahedra", "program": "dft", "known_error": "On 20 ferromagnetic metals in our tests, given their measured structures and orders, it had the measured easy direction for 16 and the anisotropy constant within a factor of two for 10, but another order can reverse its sign. r²SCAN has no unique form for spins that can tilt. On 60 random magnets with small cells, in the DFT code but with smearing, older PAW data and coarser k-meshes, the spin–orbit part in its multicollinear form, which we trust less, differed from the projected form's by a median of 21%, and had the other sign for 6. In the projected form, second variation came within 10% of self-consistent runs for 56 of the 58 of those that had both."}, "notes": ["With so heavy an element, second variation can be a third off a self-consistent result.", "The anisotropy is for 0 K, and includes the dipolar energy. We haven't tested the orbital moments against measurements.", "The remaining notes are on the crystal's structure and ground state.", "r²SCAN can give a metal moments that are too large, or that the real one lacks, and can choose the wrong order."], "structure": {"cell": {"a": 3.806, "c": 7.453}, "sites": [["V", "2a", 0, 0, 0], ["Ni", "2b", 0, 0, 0.5], ["Pt", "4d", 0, 0.5, 0.25]], "relaxed_in": "r²SCAN", "starting_structure": "a calculated one from the Open Quantum Materials Database"}, "values": {"anisotropy_constant_MJ_per_m3": 1.84, "anisotropy_energy_meV_per_magnetic_atom": 0.62, "easy_axis": "[110]", "hard_axis": "c", "direction_is_clear_of_the_k_point_error": true, "orbital_moments_μB": {"spins along [110]": {"V": 0.009, "Ni": 0.021}, "spins along [1 −1 0]": {"V": 0.03, "Ni": 0.001}}}, "ground_state": {"method": "r²SCAN", "program": "dft", "energy_above_hull_meV_per_atom": 0, "magnetic_order": "antiferromagnetic"}, "notes_on_the_results": {"notes": ["In the calculated order, spins are opposed in all of the V–V pairs at 3.81 Å and in half at 4.60 Å. The real crystal's pattern can be another.", "Spin–orbit coupling is added to the collinear state by second variation. In r²SCAN the spin moments within atomic spheres are V ±1.06, Ni ±0.32 μB. The magnetic atoms are taken to be those of V.", "The easiest direction is [110]. Spins along [1 −1 0] cost 0.62 meV per magnetic atom more, and along c, the hardest, 0.75. The barrier between the first two is K = 1.84 MJ/m³, to within about 0.28 from the k-points and how they are summed. The order has less symmetry than the crystal, and this is for the domain whose spins are reversed by the shortest step along [1 −1 1] and kept by that along [111].", "In meV per magnetic atom, the energy along [1 −1 0] less that along [110] is made of +0.42 from spin–orbit coupling in second variation with smearing, +0.19 from removing the smearing and +0.01 from the dipolar fields between the atoms (without a sample's shape). Half the change in each element's spin–orbit energy is V +0.05, Ni −0.16, Pt +0.50. That splits what two elements cause together equally between them, and would add up to the first part if second order were exact.", "Orbital moments are means over a site's atoms, projected on orthogonalised (Löwdin) atomic orbitals, in second variation, and positive where parallel to the atom's spin.", "The dipolar part is summed over the spin density of the run without spin–orbit coupling. It leaves out each atom's field on itself, taking an atom to be all the points that lie nearest to it.", "In its projected form, r²SCAN sees the spin density only along the direction that is being tested, so a tilt of the spins away from that direction has no exchange field.", "The finest k-mesh has 10,368 points. The directions' energies are summed on it by tetrahedra, which have no smearing but converge more slowly with the k-mesh. The density, the spin and orbital moments and the elements' shares have a Gaussian smearing of 0.1 eV. The PAW data and the cutoff, of 627 eV, are the defaults of the DFT code."]}, "run_times": {"this_property": ["r²SCAN single point (8 atoms, 384 k-points, spin-polarised): 29 s on 4 vCPUs (Intel Xeon).", "NumPy and SciPy, dipolar sum over the spin density: 3 s on 4 vCPUs (Intel Xeon).", "r²SCAN single point with force-theorem magnetic anisotropy, continued from the converged state, 2 runs (8 atoms, 384 k-points, spin-polarised): 4.4 min (3,072-point k-mesh for the non-self-consistent bands) and 11 min (10,368-point k-mesh for the non-self-consistent bands) on 4 vCPUs (Intel Xeon).", "Together these used 65 vCPU-minutes."]}}